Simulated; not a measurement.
{"formula": "LaFe3Al2", "space_group": "P6/mmm", "property": "Bader charges", "method": {"name": "r²SCAN, with Bader's analysis of the density", "program": "our DFT code", "known_error": "In our tests on over 100 crystals, our DFT code's and VASP's mean charges of an element differed by 0.01 e in the median, and by about 0.3 e at most, in perchlorates, where our DFT code's match a calculation with all the electrons."}, "notes": ["A Bader charge is not an oxidation state: in a salt it's usually smaller, and in an alloy it also counts how the atoms share the space.", "Our own script averages the atoms' charges, and gives any maximum of the density on a bond between two like atoms of a non-metal or metalloid to those atoms.", "Electrons between the atoms, as in an electride, count as an atom's unless the density has a maximum there.", "The remaining notes are on the crystal's structure and ground state.", "r²SCAN puts the magnetic metals Cr, Fe and Co too low in energy beside many of their compounds, so one that has been made can seem unstable, most of all where that element is among its competing phases.", "r²SCAN can give a metal moments that are too large, or that the real one lacks, and can choose the wrong order."], "structure": {"cell": {"a": 5.287, "c": 4.162}, "sites": [["La", "1a", 0, 0, 0], ["Fe", "3g", 0.5, 0, 0.5], ["Al", "2c", "1/3", "2/3", 0]], "relaxed_in": "r²SCAN", "starting_structure": "a calculated one from the Alexandria database"}, "values": {"mean_charges_e": {"La": 1.21, "Fe": -0.75, "Al": 0.53}, "mean_basin_volumes_Å3": {"La": 21.7, "Fe": 18.1, "Al": 12.5}}, "ground_state": {"method": "r²SCAN", "program": "our DFT code", "energy_above_hull_meV_per_atom": 142, "magnetic_order": "antiferromagnetic"}, "run_times": {"this_property": ["Our DFT code, r²SCAN single point with Bader charges (12 atoms, 600 k-points, spin-polarised): 20 s on 16 vCPUs (Intel Xeon)."]}}